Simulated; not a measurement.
{"formula": "CsPaSe2", "space_group": "P2_1/m", "property": "magnetic ground state among collinear orders", "method": {"name": "r²SCAN+rVV10", "program": "dft", "known_error": "On compounds of Ce, Yb and the actinides in our tests, it told rightly whether a magnet has a net moment or is an antiferromagnet in 29 of 41, and gave moments to 30 of 43 that have no magnetic order. Its competing phases and elements may have used any of our builds. Put on one zero, their energies agreed within 0.13 meV per atom in nine of ten, but about one magnetic run in fifty ended in another state."}, "notes": ["The moments are spins alone, and a site's is that within a sphere whose radius is about 0.4 of its atom's shortest bond.", "The values with spin–orbit coupling rest on a further run, with no atom moved and the spins started along c. All the others leave it out.", "The polarisation is averaged over about 0.1 eV.", "Few compounds of Pa have been made, so a missing competing phase is likelier than usual.", "A partly filled 5f shell has several states in r²SCAN, and a calculation can end in one that is up to 0.1 eV per atom above the lowest, with another gap and another ranking of the magnetic orders. An order of the 5f electrons can distort a crystal far more here than it really does: in our tests it strained a cubic one by 3.5%.", "The moments on protactinium are the spins alone, without the orbital moment, which opposes the spin and is usually as large or larger. The real moments on protactinium, and their order, may be quite different, or they may vanish.", "r²SCAN+rVV10 can give a metal moments that are too large, or that the real one lacks, and can choose the wrong order."], "caution": "Some of these results are doubtful; see the notes after them.", "structure": {"cell": {"a": 7.127, "b": 4.095, "c": 8.803, "beta": 90.4}, "sites": [["Cs", "2e", 0.2346, 0.25, 0.4903], ["Pa", "2e", 0.2783, 0.25, 0.9956], ["Se", "2e", 0.5874, 0.25, 0.2159], ["Se", "2e", 0.9187, 0.25, 0.8233]], "relaxed_in": "r²SCAN+rVV10", "starting_structure": "a calculated one, made by putting other elements into a structure from the Materials Project or the Crystallography Open Database and relaxing it with the learned potential PET-OMat"}, "values": {"magnetic_order": "ferromagnetic", "kind_of_order_is_decided_in_this_method": false, "net_moment_μB_per_formula_unit": 2.0, "magnetisation_T": 0.18, "site_moments_μB": {"Pa": 1.33}, "spin_polarisation_at_fermi_level_percent": 98, "with_spin_orbit": {"sizes_of_spin_moments_μB": {"Pa": 1.25}, "net_spin_moment_μB_per_formula_unit": 1.94}, "without_it_on_the_same_k_points": {"sizes_of_spin_moments_μB": {"Pa": 1.33}, "net_spin_moment_μB_per_formula_unit": 2.0}, "list_of_orders_from_another_structure_or_filling": [{"order": "parallel spins", "energy_meV_per_magnetic_atom": 0}, {"order": "spins opposed in none of the Pa–Pa pairs at 4.10 Å, none at 7.11 Å and all at 8.82 Å", "energy_meV_per_magnetic_atom": 0.1}, {"order": "spins opposed in 1/3 of the Pa–Pa pairs at 4.10 Å, 2/3 at 7.11 Å and none at 8.82 Å", "energy_meV_per_magnetic_atom": 62}, {"order": "spins opposed in 2/3 of the Pa–Pa pairs at 4.10 Å, 2/3 at 7.11 Å and none at 8.82 Å", "energy_meV_per_magnetic_atom": 119}]}, "ground_state": {"method": "r²SCAN+rVV10", "program": "dft", "energy_above_hull_meV_per_atom": 55}, "notes_on_the_results": {"notes": ["By their coarse meshes of k-points, the list's energies can be several meV off.", "The runs in the list of orders had another structure, spin state or filling of the orbitals than the ground state, so their energies don't measure the coupling of its spins.", "The crystal's relaxation began in space group P-3m1 with 4 atoms in the primitive cell, and didn't keep that symmetry.", "The magnetic order is undecided, since an order that lay near or below parallel spins in rougher runs has no final run on this structure. The values are for the lowest that has one.", "This is the lowest state found from 11 collinear starts. The list's distances and energies, per Pa, are from rougher runs with fewer k-points, on the structure to which parallel spins first relaxed. With the two compared states relaxed and with the full k-points, the best other state (spins opposed in 1/3 of the pairs at 4.10 Å, 2/3 at 7.11 Å and none at 8.82 Å) lies 11.8 meV per Pa higher. The best other state turns over less often than the simplest orders do, as with two layers up and two down, or unevenly, as with one spin in four. Against parallel spins, the lowest of the simplest lies at +42 meV per Pa with the full k-points. The list leaves out further states, from +120 up.", "Parallel spins gain 42 meV per Pa on leaving the crystal's symmetry, under which the electrons share a degenerate level's orbitals equally. That comes from filling some of those orbitals rather than others, together with the distortion, and mostly from the filling if the atoms hardly move.", "Spin–orbit coupling, which the search of orders leaves out, splits an f shell's levels by itself, so the real crystal may gain nothing by distorting.", "Another order, which lay 0.1 meV per Pa above parallel spins in the rougher runs, has no final run on this state's structure. So their lead may be smaller.", "The minority spin has a gap of 2.57 eV, with the Fermi level within 0.05 eV of its upper edge. r²SCAN puts the filled 5f levels of protactinium too high and the empty ones too low, which can close a gap, and then makes its magnetic order and spin polarisation unreliable."]}}